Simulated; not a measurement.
{"formula": "La2RhCuAs2O2", "space_group": "P-4m2", "property": "electric field gradients and quadrupole couplings", "method": {"name": "r²SCAN", "program": "dft", "known_error": "In our tests on 74 crystals, 83 quadrupole couplings of various elements lay typically 10% from the measured ones, and within 25% four times in five, though small ones can be far off."}, "notes": ["The gradients are for atoms at rest. Vzz is the tensor's principal value of largest size. A coupling is the size of eQVzz/h, for the isotope's tabulated quadrupole moment Q (Stone, IAEA, INDC(NDS)-0833, 2021). A site's number counts its element's sites in the structure's order.", "The remaining notes are on the crystal's structure and ground state.", "r²SCAN binds monovalent Cu in oxides too weakly against divalent Cu and the metal, by about 0.1 eV for each Cu atom in our test against measurement. So it makes Cu₂O unstable against CuO and Cu, though the real one is stable."], "structure": {"cell": {"a": 4.149, "c": 8.467}, "sites": [["La", "2g", 0, 0.5, 0.3595], ["Rh", "1a", 0, 0, 0], ["Cu", "1b", 0.5, 0.5, 0], ["As", "2g", 0, 0.5, 0.851], ["O", "1c", 0.5, 0.5, 0.5], ["O", "1d", 0, 0, 0.5]], "relaxed_in": "r²SCAN", "starting_structure": "a calculated one from the Open Quantum Materials Database"}, "values": {"sites": {"La": {"Vzz_1e21_V_per_m2": 7.79, "asymmetry": 0.08, "isotope": "139La", "quadrupole_coupling_size_MHz": 38.8, "highest_NQR_line_MHz": 8.31}, "Rh": {"Vzz_1e21_V_per_m2": 4.64, "asymmetry": 0.0}, "Cu": {"Vzz_1e21_V_per_m2": 1.95, "asymmetry": 0.0, "Vzz_axis": "along c", "isotope": "63Cu", "quadrupole_coupling_size_MHz": 10.4, "highest_NQR_line_MHz": 5.18}, "As": {"Vzz_1e21_V_per_m2": -1.92, "asymmetry": 0.07, "isotope": "75As", "quadrupole_coupling_size_MHz": 14.4, "highest_NQR_line_MHz": 7.22}, "O1": {"Vzz_1e21_V_per_m2": 0.59, "asymmetry": 0.0, "isotope": "17O", "quadrupole_coupling_size_MHz": 0.367, "highest_NQR_line_MHz": 0.11}, "O2": {"Vzz_1e21_V_per_m2": 0.85, "asymmetry": 0.0, "isotope": "17O", "quadrupole_coupling_size_MHz": 0.529, "highest_NQR_line_MHz": 0.159}}}, "ground_state": {"method": "r²SCAN", "program": "dft", "energy_above_hull_meV_per_atom": 27, "magnetic_order": "none"}, "notes_on_the_results": {"notes": ["By Löwdin's projections, Cu's d orbitals hold 9.70 electrons, and dxy + dx²−y² − (dxz + dyz)/2 − dz² is −0.01, with z along the axis of Vzz. These counts move charge from anions to cations, so they compare only between sites with like neighbours, and to about 0.03 electron. A positive imbalance makes Vzz more positive, but uneven p orbitals, which aren't counted, often outweigh it.", "At La, Rh, As, O1 and O2, a coarser mesh of k-points may change the gradient by up to a quarter, or by 0.04 × 10²¹ V/m² where it is small."]}, "run_times": {"this_property": ["r²SCAN single point with electric field gradients (8 atoms, 2,700 k-points): 26 s on 16 vCPUs (AMD EPYC).", "r²SCAN single point with electric field gradients (8 atoms, 1,210 k-points): 37 s on 4 vCPUs (AMD EPYC).", "r²SCAN single point (8 atoms, 576 k-points): 38 s on 4 vCPUs (AMD EPYC).", "Together these used 12 vCPU-minutes."]}}